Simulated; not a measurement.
{"step": "Ni(CH2CHCH2)(CH2CCH2)* → Ni(CH2CHCH2)* + CH2CCH2*", "face": "NiSi₂(111)", "about": "Part of a network of reactions for the thermal atomic layer deposition of NiSi2 on itself. The slab was cut from the crystal at rev-vdW-DF2's lattice (a = 5.437 Å), and is 10.9 Å thick, with its lowest 50% of atoms held and Si outermost. In rev-vdW-DF2 it had the lowest surface energy of 18 endings of 9 low-index faces that aren't polar, each in its smallest cell, at chemical potentials midway between those of the film's equilibria with its two neighbouring solids. In rev-vdW-DF2's tests of this slab with Cl, CO and an adatom, a finer k-mesh than the energies' moved an energy of adsorption by up to 0.02 eV (2.5%), a wider cell (where the site was the same) by 0.009 eV (1.1%), and more held layers by 0.01 eV (1.2%), where the percentages are of those energies' mean size.", "method": "Plane-wave PAW DFT in our DFT code. rev-vdW-DF2 made the structures and vibrations, from starts that learned potentials proposed, and r²SCAN+rVV10, optB88-vdW and RPBE are single points on those structures. optB88-vdW is close kin to rev-vdW-DF2, so their agreement shows little, and RPBE has no dispersion, so it binds large fragments too weakly. A star marks what is adsorbed. Each fragment is alone in its cell on a clean face, where a film that grows is crowded and rough. Energies are electronic, with no zero-point energy unless they say so. The slab is Ni36Si72, with its lowest 54 atoms held, in a cell of 1.15 nm² by 27.5 Å, with a dipole correction. Its k-mesh is 2×2 shifted for structures and 3×3 shifted for energies, which are extrapolated from a Gaussian smearing of 0.2 eV. Each energy had a search for lower electronic states. rev-vdW-DF2's also tested for a magnet, and the other methods have spin only where it found one. Wavenumbers are with the slab held still, so by the reduced mass the stretch of a bond to one of its atoms is too low, by up to about half where that atom is much the lighter. Reactants and products are each at their lowest found, and apart, from runs that aren't among those timed here. Atoms count as bonded within 1.22 times the sum of their covalent radii plus 0.1 Å, and hollows of different stacking aren't told apart.", "search": "The learned potential PET-MAD began 32 scans, and refined the lowest, which it also tried at 24 other places. Another learned potential climbed from 32 copies of the lowest tops. DFT tried 3 of the lowest paths, and a lower one may exist. Moves between sites and conformers are taken to be faster than the step. One calculator jumped between all these structures, which is the likely cause of any warning on its trajectory's energy.", "known_errors": ["Against 15 barriers of small molecules on Ru, Rh, Ir and NiAl, derived from measurements (three are those of functionals that match molecular beams, one of them RPBE), the mean absolute error was 0.41 eV (46% of the mean size) in rev-vdW-DF2, 0.50 (55%) in r²SCAN+rVV10, 0.35 (39%) in optB88-vdW and 0.16 (18%) in RPBE. On average rev-vdW-DF2 put the 7 from the gas 0.56 eV (77%) too low, the 5 splittings on the surface 0.29 eV (31%) too low and the 3 recombinations 0.28 eV (22%) too high. In rev-vdW-DF2, 29 differences between them of over 0.2 eV (0.87 on average) were 58% off, and 86% had the right sign. So rev-vdW-DF2 missed our pass mark (0.2 eV and 25%, with differences under 50% off and 85% right in sign). RPBE met it. Trends between faces are barely tested. No measured case had a halogen, a precursor or a large ligand, or was on Mo or a silicide.", "In all 26 whole reactions that were checked against tabulated enthalpies (of metal halides, carbonyls and RuO₄), all four methods put the way from the gaseous precursor to the film too far uphill, by a mean 1.6 to 1.9 eV a molecule (47% to 57% of the mean size). Their spread doesn't show this error, and how it's shared among the steps is unknown.", "A random 162 steps were searched again on PET-MAD alone, about three times as hard and from another seed. In rev-vdW-DF2 its top was over 0.1 eV lower (about 14% of a typical barrier) in 24, and that much higher in 11. Only 10 of the lower ones were converged saddles that lead to the products, and those were at most 0.5 eV lower.", "As a test of the program alone, VASP made r²SCAN+rVV10 single points on the same structures for 1099 steps of smaller fragments without spin. Its barriers differed from our DFT code's by a mean 0.004 eV (0.6% of their mean size), and by at most 0.03."], "outcome": "The top is a saddle that was converged on DFT's forces, with a negative curvature along its mode. DFT relaxations from its two sides gave the structures before and after it. Those could stop at 0.05 eV/Å, so either may be a shelf and no true minimum.", "top_above_the_reactants_eV": {"rev-vdW-DF2": 0.66, "r²SCAN+rVV10": 0.7, "optB88-vdW": 0.7, "RPBE": 0.67, "range": "0.04 eV, 6% of their mean size (0.04 eV without RPBE)"}, "reaction_energy_eV": {"rev-vdW-DF2": -0.61, "r²SCAN+rVV10": -0.7, "optB88-vdW": -0.49, "RPBE": -0.6, "range": "0.21 eV, 35% of their mean size (0.21 eV without RPBE)", "signs": "agree"}, "rates": {"about": "By transition-state theory, at kT/h over the highest in free energy of the top and the two sides, with no tunnelling, diffusion or count of equivalent paths. Where two fragments meet, a constant is per site, and is to be multiplied by both coverages. The adsorbate's atoms vibrate harmonically on a rigid slab, with imaginary modes and those under 50 cm⁻¹ raised to that, which understates the entropy of what is loosely bound.", "°C": [200, 300, 400], "forward": {"rev-vdW-DF2_zero_point_change_to_the_top_eV": -0.04, "rev-vdW-DF2_prefactor_over_the_top_at_300_°C_per_s": "9.7e+12", "log10_rate_constant_per_s": {"rev-vdW-DF2": [6.4, 7.6, 8.4], "r²SCAN+rVV10": [5.9, 7.2, 8.1], "optB88-vdW": [6.0, 7.2, 8.1], "RPBE": [6.3, 7.5, 8.3], "range": [0.5, 0.4, 0.3], "range_without_RPBE": [0.5, 0.4, 0.3]}}, "backward": {"rev-vdW-DF2_zero_point_change_to_the_top_eV": -0.02, "rev-vdW-DF2_prefactor_over_the_top_at_300_°C_per_s": "1.9e+13", "log10_rate_constant_per_s": {"rev-vdW-DF2": [0.0, 2.3, 4.0], "r²SCAN+rVV10": [-1.4, 1.2, 3.0], "optB88-vdW": [0.8, 3.1, 4.6], "RPBE": [0.0, 2.4, 4.0], "range": [2.2, 1.9, 1.6], "range_without_RPBE": [2.2, 1.9, 1.6]}}}, "in_rev-vdW-DF2": {"apart": {"Ni(CH2CHCH2)(CH2CCH2)*": "Ni to 1 Ni and 2 Si; C to 1 Si (×2)", "Ni(CH2CHCH2)*": "Ni to 3 Ni and 4 Si; C to 1 Si", "CH2CCH2*": "C to 1 Si (×2); C to 1 Ni and 1 Si"}, "along_the_path": {"before": {"eV_against_the_top_on_the_structures_mesh": -0.02, "parting_Ni1–C13_Å": 1.99, "bonded": "Ni to 1 Ni and 3 Si; C to 1 Si (×2)"}, "top": {"eV_against_the_top_on_the_structures_mesh": 0.0, "parting_Ni1–C13_Å": 2.09, "bonded": "Ni to 1 Ni and 3 Si; C to 1 Si (×3)"}, "after": {"eV_against_the_top_on_the_structures_mesh": -1.04, "parting_Ni1–C13_Å": 3.64, "bonded": "Ni to 3 Ni and 4 Si; C to 1 Si (×4)"}}, "at_the_top": {"bonds_to_the_slab_Å": {"Ni1–Si(s)": [2.26, 2.29, 2.55], "Ni1–Ni(s)": [2.57], "C7–Si(s)": [1.92], "C13–Si(s)": [2.21], "C14–Si(s)": [1.95]}, "own_bonds_Å": {"Ni1–C2": 2.12, "Ni1–C5": 2.17, "C2–C5": 1.39, "C5–C7": 1.5, "Ni1–C13": 2.09, "C10–C13": 1.35, "C13–C14": 1.53}, "bader_charge_e": -1.45, "bader_charges_e": {"Ni1": 0.12, "C2": -0.12, "C5": -0.09, "C7": -0.61, "C10": -0.06, "C13": -0.37, "C14": -0.59}, "work_function_eV": {"clean": 4.74, "with_it": 4.08}, "d_band_centre_of_the_bonded_atoms_when_clean_eV": -2.67, "largest_move_of_a_slab_atom_Å": 0.26, "wavenumbers_cm-1": "24i 87 97 126 132 150 169 199 210 260 321 341 388 411 418 531 544 655 688 715 723 865 889 889 892 920 998 1037 1076 1091 1124 1156 1236 1355 1363 1382 1385 1501 1525 2888 2926 2935 2987 2997 3035 3065 3081 3125", "structure_Å": "Ni1 0.00 0.00 0.98; C2 -1.02 -0.49 2.76; H3 -0.20 -0.84 3.38; H4 -1.85 -1.19 2.60; C5 -1.22 0.86 2.55; H6 -0.49 1.57 2.94; C7 -2.49 1.43 2.00; H8 -2.63 2.48 2.30; H9 -3.38 0.85 2.30; C10 2.31 0.91 2.73; H11 1.89 1.91 2.79; H12 3.11 0.67 3.44; C13 1.92 0.00 1.80; C14 2.61 -1.36 1.76; H15 1.87 -2.16 1.97; H16 3.39 -1.42 2.54; Si(s) -0.47 0.28 -1.51; Ni(s) 1.41 -0.87 -0.98; Si(s) 1.59 1.29 0.04; Si(s) -0.43 -2.01 -0.03; Si(s) -2.40 1.40 0.08; Si(s) 3.32 -1.89 0.03"}}, "run_times": ["a search for a fragment's poses with the learned potential PET-MAD (124 atoms): 1,921 s on 16 vCPUs (AMD EPYC).", "a search for a step's saddles with the learned potential PET-MAD (124 atoms): 2,794 s on 16 vCPUs (AMD EPYC).", "rev-vdW-DF2 search for a saddle and its ends in our DFT code, with the learned potential PET-MAD choosing the steps, 2 runs (124 atoms): 455 to 648 s each on 16 vCPUs (AMD EPYC).", "rev-vdW-DF2 relaxation of a slab in our DFT code (108 atoms): 33 s on 16 vCPUs (AMD EPYC).", "rev-vdW-DF2 single point on a slab in our DFT code, with a search for lower electronic states, 3 runs (108 to 124 atoms): 26 to 305 s each on 16 vCPUs (AMD EPYC).", "r²SCAN+rVV10 single point on a slab in our DFT code, with a search for lower electronic states, 2 runs (108 to 124 atoms): 128 to 140 s each on 16 vCPUs (AMD EPYC).", "optB88-vdW single point on a slab in our DFT code, with a search for lower electronic states, 2 runs (108 to 124 atoms): 47 to 55 s each on 16 vCPUs (AMD EPYC).", "RPBE single point on a slab in our DFT code, with a search for lower electronic states, 2 runs (108 to 124 atoms): 44 to 45 s each on 16 vCPUs (AMD EPYC).", "searches for saddles and their ends with a learned potential, and not DFT (124 atoms): 24 s on one shared H100.", "rev-vdW-DF2 force constants of an adsorbate by finite differences in our DFT code, 3 runs (124 atoms): 441 to 1,039 s each on 16 vCPUs (AMD EPYC)."]}